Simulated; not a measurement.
{"reaction": "GeCl2(C2H4) → GeCl2 + C2H4", "what": "Loss of C2H4 from dichloro(ethylene)germanium as a neutral molecule, in the gas", "ligands": {"C2H4": "ethylene"}, "about": "Each species is calculated as one uncharged molecule in vacuum, in its lowest form found, whatever its form in a real solid, liquid or vapour. Molecules are chosen to fill series, and some have never been made.", "series": ["Loss of C2H4 from MCl2(C2H4) as a neutral molecule, in the gas", "Loss of L from GeCl2L as a neutral molecule, in the gas"], "method": {"program": "The DFT code, in Gaussian basis sets, with all electrons and scalar relativity (X2C).", "structures": "Shapes, conformers and spins were searched with the learned potential OrbMol-v2. The lowest few of each spin were then relaxed in PBE0-D3(BJ), which also gave the harmonic vibrations. That used x2c-TZVPPall on C and H, and the energies' basis on other atoms.", "energies": "Single points on those structures, each with a search for lower electronic states, in x2c-TZVPPall (quadruple zeta from K on) with added diffuse functions, and with no counterpoise correction. Open shells are unrestricted, and so is a singlet where that lowers it. Each species has the spin that is lowest in ωB97M-V, which is the main method. ωB97M(2) is a double hybrid.", "CCSD(T)": "On restricted Hartree–Fock orbitals, in x2c-TZVPPall, plus MP2's change on going to x2c-QZVPPall with added diffuse functions. Hf to Hg instead have cc-pwCVTZ-PP and cc-pwCVQZ-PP, with core potentials. The valence is correlated, with any shells just under it, and the rest is frozen. It isn't extrapolated to a complete basis.", "thermal_terms": "An ideal gas at 1 bar, of rigid rotors with PBE0-D3(BJ)'s unscaled harmonic vibrations. The entropy of modes under about 100 cm⁻¹ is damped by Grimme's formula. Only one conformer counts, so entropies and free energies of floppy molecules are rough. All the methods share these terms, and the spin–orbit shift.", "charges_and_bond_orders": "Intrinsic charges and spin populations come from the DFT code's own form of intrinsic atomic orbitals, and bond orders are Wiberg–Mayer indices in similar orbitals.", "spin_orbit_coupling": "Only degenerate radicals' first-order lowering is counted, from their PBE0 orbitals, or for a free atom from the DFT code's built-in PBE atom."}, "check_against_measurements": "This reaction counts as unchecked, as the check had too few cases like it. On 25 measured binding enthalpies of neutral ligands (mostly CO on transition metals, and amines and ethers on group 13), ωB97M-V is off by a mean of 13 kJ/mol (12%), and misses the marks that were set beforehand.", "check_of_the_search": "Of 139 random reactions that were searched again, with 2.5 times the effort and other random starts, 0 of 263 species and 2 of 32 saddles came out over 4 kJ/mol lower. The largest fall in a barrier was 41 kJ/mol (13%). The reaction enthalpies moved by a mean of 0.1 kJ/mol (0.04%). That leaves out 1 whose repeat hadn't ended.", "products_less_reactants": {"enthalpy_at_298_K_kJ_per_mol": {"ωB97M-V": 23.4, "PBE0-D3(BJ)": 30.2, "r²SCAN-D4": 27.8, "ωB97M(2)": 22.3, "CCSD(T)": 20.1}, "agreement": "The 5 values agree on its sign. They span 10 kJ/mol, or 43% of ωB97M-V's.", "its_parts_kJ_per_mol": {"ωB97M-V electronic energy": 29.3, "spin–orbit shift": 0.0, "PBE0-D3(BJ) zero-point energy": -5.3, "heating to 298 K": -0.6}, "PBE0-D3(BJ)_entropy_at_298_K_J_per_mol_K": 125, "ωB97M-V_Gibbs_energy_at_1_bar_kJ_per_mol": {"298 K": -14, "500 K": -40, "700 K": -66}, "D3(BJ)_dispersion's_part_of_PBE0's_value_kJ_per_mol": 12.4}, "the_broken_bond_in_PBE0-D3(BJ)": {"ligand": "C2H4", "binds": "not bonded to the centre", "distances_Å": {"Ge–C": [2.72, 2.878]}, "sum_of_those_bonds'_orders": 0.31, "ligand's_intrinsic_charge_e": 0.14, "ligand's_Bader_charge_e": 0.09, "electronic_energy_to_part_the_unrelaxed_fragments_kJ_per_mol": 39, "their_relaxation_afterwards_kJ_per_mol": {"the rest": -2, "the ligand": -1}}, "ceilings_on_the_rate": {"method": "A rough ceiling, as no path was searched: the equilibrium constant, times the rate at which the two products would rejoin if every collision of hard spheres 5 Å across did so, and at most kT/h. A barrier to rejoining, a change of spin or the need to line up makes the real rate lower, perhaps by powers of ten. It's the forward rate alone, in the high-pressure limit, so a small molecule at a reactor's pressure can be far slower, and a surface far faster. The rates aren't checked against measurements, and an error of 10 kJ/mol changes one 8-fold at 300 °C. The methods share their entropies, whose error can be tenfold too, and isn't in the spread.", "200 °C": "In every method it's at the cap that kT/h sets, 10^13.0 per s, so the energies don't limit it.", "300 °C": "In every method it's at the cap that kT/h sets, 10^13.1 per s, so the energies don't limit it.", "400 °C": "In every method it's at the cap that kT/h sets, 10^13.1 per s, so the energies don't limit it."}, "species": [{"species": "GeCl2(C2H4)", "name": "dichloro(ethylene)germanium", "formula": "C2H4Cl2Ge", "spin": "singlet", "starts_relaxed": {"by the learned potential": 48, "by DFT, until clearly higher": 3}, "in_PBE0-D3(BJ)": {"bonds_to_the_centre": [{"ligand": "Cl", "count": 2, "distances_Å": {"Ge–Cl": 2.215}, "bond_order": 0.93, "relaxed_force_constant_N_per_m": 177, "ligand's_intrinsic_charge_e": -0.35}, {"ligand": "C2H4", "count": 1, "binds": "not bonded to the centre", "distances_Å": {"Ge–C": [2.72, 2.878]}, "sum_of_those_bonds'_orders": 0.31, "ligand's_intrinsic_charge_e": 0.14}], "angles_degrees": {"Cl–Ge–Cl": [100]}, "centre's_charge_e": {"intrinsic": 0.57, "Bader": 1.11}, "dipole_moment_D": 3.51, "highest_filled_level_eV": -7.52, "orbital_gap_eV": 5.4, "zero_point_energy_kJ_per_mol": 145.1, "entropy_at_298_K_J_per_mol_K": 390, "strongest_harmonic_infrared_bands_[cm⁻¹,km/mol]": [[140, 19], [357, 100], [377, 45], [1006, 38], [1028, 97]], "atoms_Å": "Ge 0.000 0.000 0.000; Cl 2.152 -0.496 -0.178; Cl 0.070 2.166 -0.458; C -0.417 0.479 2.644; C 0.899 0.704 2.642; H -1.121 1.262 2.384; H -0.829 -0.471 2.962; H 1.308 1.660 2.341; H 1.606 -0.066 2.925"}}, {"species": "GeCl2", "name": "germanium dichloride", "formula": "Cl2Ge", "spin": "singlet", "spins_tried": ["singlet", "triplet"], "starts_relaxed": {"by the learned potential": 14, "by DFT, until clearly higher": 7}, "in_PBE0-D3(BJ)": {"bonds_to_the_centre": [{"ligand": "Cl", "count": 2, "distances_Å": {"Ge–Cl": 2.182}, "bond_order": 1.04, "relaxed_force_constant_N_per_m": 213, "ligand's_intrinsic_charge_e": -0.31}], "angles_degrees": {"Cl–Ge–Cl": [100]}, "centre's_charge_e": {"intrinsic": 0.61, "Bader": 1.14}, "dipole_moment_D": 2.1, "highest_filled_level_eV": -8.22, "orbital_gap_eV": 5.13, "zero_point_energy_kJ_per_mol": 5.6, "entropy_at_298_K_J_per_mol_K": 296, "strongest_harmonic_infrared_bands_[cm⁻¹,km/mol]": [[155, 2], [380, 124], [403, 49]], "atoms_Å": "Ge 0.000 0.000 0.000; Cl 1.237 0.302 -1.771; Cl 1.312 -1.291 1.171"}}, {"species": "C2H4", "name": "ethylene", "formula": "C2H4", "smiles": "C=C", "spin": "singlet"}], "notes_on_the_results": {"remarks": ["In the lowest form found, C2H4 is only loosely held, over 1.3 times the sum of the covalent radii from the centre."]}, "run_times": ["search over shapes, conformers and spins, with the learned potential OrbMol-v2, 3 runs (3 to 9 atoms): 14 to 53 s each on 4 vCPUs (AMD EPYC).", "PBE0-D3(BJ) relaxations and vibrations, in the DFT code, 3 runs (3 to 9 atoms): 10 to 171 s each on 4 vCPUs (AMD EPYC).", "single points in four functionals, with PBE0's charges and bond orders, in the DFT code, 3 runs (3 to 9 atoms): 13 to 60 s each on 4 vCPUs (AMD EPYC).", "CCSD(T) in a triple-zeta basis, and MP2 in a quadruple-zeta one, in the DFT code (9 atoms): 41 s on 16 vCPUs (AMD EPYC).", "CCSD(T) in a triple-zeta basis, and MP2 in a quadruple-zeta one, in the DFT code, 2 runs (3 to 6 atoms): 5 to 6 s each on 4 vCPUs (AMD EPYC).", "PBE0-D3(BJ) single points of the two unrelaxed fragments, in the DFT code (3 atoms): 6 s on 4 vCPUs (AMD EPYC)."]}